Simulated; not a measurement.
{"formula": "LaOBr", "space_group": "P4/nmm", "property": "the gap in a hybrid whose share of exact exchange follows the crystal's screening", "method": {"name": "a dielectric-dependent hybrid, starting from the crystal as relaxed in r²SCAN", "program": "dft", "run_in": "DD-r²SCANH with spin–orbit coupling", "in_general": "DD-r²SCANH is r²SCAN with a share 1/ε∞ of exact exchange at every range. Elements beyond Ni bring spin–orbit coupling, except beside some lanthanides. Zero-point motion, narrowing wide gaps by up to 1 eV, is omitted. Allowing for both, over 39 solids (Riemelmoser et al., 2026, Nat. Commun. 17, 8323) its mean error was 0.1 eV for gaps under 4.5 eV and 0.4 above. HSE06 rivals it only below 2 eV. The DFT code gives the permittivity and the levels, and our own scripts find the band edges among them.", "caveats": ["This hybrid has no fitted number, but its authors chose r²SCAN as its base by agreement with measured band gaps, and this crystal may have been among those compared."]}, "notes": ["The DFT code calculated the crystal as relaxed in r²SCAN, with no atom moved, in the dielectric-dependent hybrid DD-r²SCANH, which here is r²SCAN with 23.3% exact exchange at every range."], "caution": "Some of these results are doubtful; see the notes after them.", "structure": {"origin_choice": 2, "cell": {"a": 4.142, "c": 7.647}, "sites": [["La", "2c", 0.25, 0.25, 0.1572], ["O", "2a", 0.75, 0.25, 0], ["Br", "2c", 0.25, 0.25, 0.6427]], "relaxed_in": "r²SCAN", "starting_structure": "a measured one from the Crystallography Open Database"}, "values": {"band_gap_by_DD-r²SCANH_in_eV": 6.07, "excess_of_the_least_direct_gap_over_the_band_gap_by_DD-r²SCANH_in_eV": 0, "electronic_permittivity_by_r²SCAN": 4.3}, "notes_on_the_results": {"notes": ["That share is the inverse of the electronic permittivity, which by perturbation theory in r²SCAN is 4.30, the mean of the principal values 4.09, 4.40 and 4.40.", "Band gap in DD-r²SCANH, with spin–orbit coupling: 6.07 eV, direct, at Γ. Without the coupling the band gap is 6.24 eV.", "This crystal may have f levels at a band edge. None of the solids behind this hybrid's stated error does, so its error here may be larger."]}, "run_times": {"this_calculation": ["r²SCAN DFPT permittivity and Born charges with their ground state (6 atoms, 64 k-points, further k-points of its own for the field's response): 14 s on 4 vCPUs (Intel Xeon).", "r²SCAN-based global hybrid single point with band energies (6 atoms, 75 k-points, bands at 2 k-points): 16 s on 16 vCPUs (AMD EPYC).", "r²SCAN+SOC single point with band energies (6 atoms, 75 k-points, with a search for the band edges over many further k-points): 12 s on 16 vCPUs (Intel Xeon).", "r²SCAN-based global hybrid+SOC single point (6 atoms, 75 k-points): 84 s on 16 vCPUs (AMD EPYC).", "Together these used 31 vCPU-minutes."]}}